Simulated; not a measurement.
{"formula": "Sb2Se3", "space_group": "Pnma", "property": "an insulator's gap by self-consistent GW, with excitons in the screening", "method": {"name": "QSGW with the vertex, starting from the crystal as relaxed in r²SCAN+rVV10", "program": "VASP 6.6.1; our DFT code", "as_run": ["QSGW with the vertex, by VASP on top of our DFT code's G₀W₀, on the structure that r²SCAN+rVV10 relaxed in our DFT code, without spin–orbit coupling or phonons. Starting from HSE06, the levels and orbitals are iterated in both G and the screening, first plainly and then with the attraction between electrons and holes in the screening."], "by_quantity": ["band gap, least direct gap: QSGW with the vertex"], "in_general": "Quasiparticle self-consistent GW, with a vertex that adds the attraction between electrons and holes to its screening, and so removes most of plain QSGW's excess. A like method missed measured gaps by 0.3 eV on average over 101 crystals (Großmann and colleagues, 2025). Spin–orbit coupling and phonons, which both narrow gaps, are left out. Our DFT code calculates the first step and VASP the further cycles. Our own scripts extrapolate the first step in plane waves and k-points, add the cycles' change, corrected for their coarse mesh, and interpolate onto denser bands.", "caveats": ["The vertex's step is from 3 k-points, with 56 filled bands and 59 empty ones. The numerical error is about ±0.14 eV, its largest part from the vertex's bands and cycles."]}, "notes": ["QSGW with the vertex, by VASP on top of our DFT code's G₀W₀, on the structure that r²SCAN+rVV10 relaxed in our DFT code, without spin–orbit coupling or phonons. Starting from HSE06, the levels and orbitals are iterated in both G and the screening, first plainly and then with the attraction between electrons and holes in the screening.", "The attraction between electrons and holes makes the electrons screen more strongly, and that is what narrows the gap."], "structure": {"cell": {"a": 12.01, "b": 3.989, "c": 11.599}, "sites": [["Sb", "4c", 0.0302, 0.25, 0.1708], ["Sb", "4c", 0.3551, 0.25, 0.9615], ["Se", "4c", 0.053, 0.25, 0.6287], ["Se", "4c", 0.2105, 0.25, 0.306], ["Se", "4c", 0.372, 0.25, 0.5541]], "relaxed_in": "r²SCAN+rVV10", "starting_structure": "a measured one from the Crystallography Open Database"}, "values": {"band_gap_by_QSGW_with_the_vertex_in_eV": 1.52, "least_direct_gap_by_QSGW_with_the_vertex_in_eV": 1.55}, "notes_on_the_results": {"notes": ["Band gap by QSGW with the vertex: 1.52 eV, indirect, from a point near k = (0, 0, 0.18) to a point near k = (0, 0, 0.33). At their nearest, the two edges' k-points lie 0.08 Å⁻¹ apart. The least direct gap is 1.55 eV, at a point near k = (0, 0, 0.22). Other k-points, in another valley or along a flat band, lie so near an edge in energy that whether the gap is direct is too close to tell. Taken at face value, the valence band is 0.04 eV lower at the zone-boundary point k = (0.5, 0, 0) than at a point near k = (0, 0, 0.18). Here k is in the reciprocal axes of the conventional cell.", "Between the two edge states HSE06 gives a gap of 1.39 eV, one step of GW from it gives 1.57, QSGW gives 1.61 and QSGW with the vertex gives 1.52.", "Spin–orbit coupling narrows r²SCAN's gap by 0.09 eV, which isn't included."], "on_the_method": {"uncertainty_of_the_calculation": {"band gap": "0.14 eV"}}}, "run_times": {"this_calculation": ["Our DFT code, G₀W₀@HSE06 quasiparticle energies with their ground state (20 atoms, 4 k-points, 1,418 bands, 100 eV screening cutoff): 29 min on 16 vCPUs (AMD EPYC).", "Our DFT code, G₀W₀@HSE06 quasiparticle energies with their ground state (20 atoms, 12 k-points, 1,418 bands, 100 eV screening cutoff): 34 min on 60 vCPUs (Intel Xeon).", "Our DFT code, G₀W₀@r²SCAN quasiparticle energies with their ground state (20 atoms, 2 k-points, 1,418 bands, 100 eV screening cutoff): 10 min on 4 vCPUs (Intel Xeon).", "Our DFT code, G₀W₀@r²SCAN quasiparticle energies with their ground state, 2 runs (20 atoms, 2 k-points): 2.6 min (1,538 bands, 105 eV screening cutoff) and 17 min (2,854 bands, 165 eV screening cutoff) on 16 vCPUs.", "Our DFT code, G₀W₀@r²SCAN quasiparticle energies with their ground state (20 atoms, 2 k-points, 5,470 bands, 260 eV screening cutoff): 38 min on 60 vCPUs (Intel Xeon).", "Our DFT code, r²SCAN+rVV10 single point with band energies (20 atoms, 20 k-points, bands at 4 k-points): 34 s on 4 vCPUs (AMD EPYC).", "Our DFT code, r²SCAN single point (20 atoms, 20 k-points): 46 s on 4 vCPUs (Intel Xeon).", "Our DFT code, r²SCAN single point (20 atoms, 84 k-points): 15 s on 16 vCPUs (Intel Xeon).", "Our DFT code, r²SCAN single point with band energies, 3 runs (20 atoms, 20 k-points): from 21 s (bands at 35 k-points) to 61 s (bands at 59 k-points) on 16 vCPUs (Intel Xeon), summing to 1.9 min.", "Our DFT code, r²SCAN single point with band energies (20 atoms, 20 k-points, bands at 5 k-points): 23 s on 4 vCPUs (AMD EPYC).", "Our DFT code, r²SCAN+SOC single point with band energies (20 atoms, 20 k-points, with a search for the band edges over many further k-points): 32 min on 16 vCPUs (AMD EPYC)."]}}